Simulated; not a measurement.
{"formula": "RuTe2", "space_group": "Pa-3", "property": "spin–orbit splittings at the band edges", "method": {"name": "r²SCAN with spin–orbit coupling", "program": "dft", "known_error": "In our tests on 11 semiconductors with no atom heavier than tellurium, r²SCAN's split-off energies were typically 5% under the measured ones (in Carrier and Wei, arXiv:cond-mat/0403409), while its gaps are usually too narrow, and its spin splittings have had only one test against measurement (Sakano et al., arXiv:1205.3005)."}, "notes": ["The bands, and so the gap, were made self-consistent with spin–orbit coupling, with no atom moved.", "The crystal has an inversion, which with time reversal keeps every level twofold, so no band's spins are split.", "Coordinates of k are in the reciprocal axes of the conventional cell.", "The remaining notes are on the crystal's structure and ground state.", "A real form can lie above another if it is made at high pressure or temperature. DFT can also misrank two forms, as r²SCAN puts rutile above anatase, and hcp Co above bcc."], "caution": "The crystal's structure or ground state is in some doubt; see the notes after the results.", "values": {"r²SCAN_gap_without_the_coupling_eV": 0.3, "r²SCAN_gap_with_the_coupling_eV": 0.28, "valence_top_at": "near k = (0.38, 0.01, 0.36)", "conduction_bottom_at": "Γ", "valence_spin_splitting_meV": 0, "valence_spin_splitting_coefficient_α_eV_Å": 0, "conduction_spin_splitting_meV": 0, "conduction_spin_splitting_coefficient_α_eV_Å": 0}, "structure": {"cell": {"a": 6.442}, "sites": [["Ru", "4a", 0, 0, 0], ["Te", "8c", 0.3734, 0.3734, 0.3734]], "relaxed_in": "r²SCAN", "starting_structure": "a measured one from the Crystallography Open Database"}, "measured": ["The measured band gap is 0.39 eV, an indirect gap, corrected for the Burstein–Moss shift, at an unstated temperature, by optical absorption, on a single crystal, taken here to be of the form with space group Pa-3 (Huang et al., Journal of Crystal Growth, 1994).", "A measured gap includes the effects of vibrations and of spin–orbit coupling, which usually narrow it, and an optical one is lower again by the exciton's binding. Where the gap is indirect, a value that isn't said to be direct or indirect may be the lowest direct gap."], "ground_state": {"method": "r²SCAN", "program": "dft", "energy_above_hull_meV_per_atom": 11, "magnetic_order": "none"}, "notes_on_the_results": {"notes": ["Without the coupling, neither edge is a threefold level that lies clear of the other bands, so no split-off energy is given.", "The remaining notes are on the crystal's structure and ground state.", "The crystal lies 11 meV per atom above another structure of this formula, a measured one (COD 1528256) in space group Pnnm.", "In r²SCAN, a gap as narrow as this crystal's is often half the real one, or less."]}, "run_times": {"this_property": ["r²SCAN+SOC single point with band energies (12 atoms, 54 k-points, with a search for the band edges over many further k-points): 13 s on 16 vCPUs (AMD EPYC)."]}}